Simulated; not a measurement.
{"formula": "LaTa3O9", "space_group": "P2_1/m", "property": "vacancy", "of": {"defect": "O vacancy", "site": ["O", "2e", 0.0785, 0.25, 0.9875], "charge": 0}, "method": {"name": "r²SCAN supercell, relaxed in a fixed cell", "program": "dft", "known_error": "In 25 pure metals the vacancy's energy was 0.3 eV from the measured one on average and up to 1.1 eV off, and O's in twelve oxides 0.8 eV and up to 1.9; no alloy or metallic compound was checked, and of magnetic compounds only two oxides, whose O vacancies were 0.3 and 0.9 eV too high."}, "notes": ["It is in a supercell of 104 atoms that repeats every 11.2 Å.", "In the compound the chemical potential of O is at most its element's, and wherever it is lower, the vacancy costs less by as much.", "This functional tends to spread electrons that may really be localised, with a distortion and a deep level, and no starting structure was made to localise a single one.", "Only the neutral defect was calculated, though in a crystal with a gap a charged one may cost less.", "An element's sites are numbered in the order in which the structure lists them.", "The values leave out spin–orbit coupling.", "The remaining notes are on the crystal's structure and ground state.", "In a wide-gap oxide of Ti, V, Nb, Ta, Mo or W, the gap in r²SCAN is typically 0 to 15% below the measured edge of absorption, by our tests."], "caution": "Some of these results are doubtful; see the notes after them.", "structure": {"cell": {"a": 5.489, "b": 7.6, "c": 8.212, "beta": 92.32}, "sites": [["La", "2e", 0.0332, 0.25, 0.4348], ["Ta", "2a", 0, 0, 0], ["Ta", "4f", 0.4751, 0.0068, 0.6999], ["O", "2e", 0.0785, 0.25, 0.9875], ["O", "2e", 0.3637, 0.25, 0.6641], ["O", "2e", 0.449, 0.25, 0.3121], ["O", "4f", 0.1595, 0.5504, 0.7888], ["O", "4f", 0.27, 0.535, 0.4682], ["O", "4f", 0.3126, 0.5449, 0.1237]], "relaxed_in": "r²SCAN", "starting_structure": "a calculated one from the Alexandria database"}, "values": {"formation_energy_with_its_atom_put_in_its_element_eV": 6.01, "the_same_with_no_atom_moved_eV": 7.02, "element_as": "O₂ molecules", "change_of_net_moment_muB": null}, "ground_state": {"method": "r²SCAN", "program": "dft", "energy_above_hull_meV_per_atom": 0, "magnetic_order": "none"}, "notes_on_the_results": {"notes": ["Of the sites that DFT relaxed, the cheapest is O1.", "Relaxing moves the nearest atoms: 2 Ta by 0.29 Å outwards.", "It has a moment of 0.74 μB. This cell's electrons don't divide between the spins in whole numbers, as a lone defect's would, so its moment is unsure. The crystal's gap in r²SCAN is 3.67 eV, and the vacancy leaves 2.0 electrons in the conduction band or near it. Electrons or holes crowd the band of so small a cell, and an estimate of that, 0.25 eV, has been taken off the energy. Even so, the vacancy's energy can lie 0.5 eV from a lone one's.", "A learned potential (PET-OMat) gave DFT its first guess, and found no other low minimum by pushing the atoms around this vacancy. Further sites were relaxed only with that potential, which puts O6, O3, O4 and 2 more higher, though it can misrank them."]}, "run_times": {"this_property": ["The learned potential PET-OMat, relaxations of a supercell with a vacancy (103 atoms, 6 defect positions): 1.7 min on 16 vCPUs (AMD EPYC).", "r²SCAN relaxation in a fixed cell, 3 runs (9 k-points): from 49 s (104 atoms, 6 steps) to 81 s (103 atoms, spin-polarised, 4 steps) on 16 vCPUs (AMD EPYC), summing to 3.0 min.", "r²SCAN single point, 4 runs (103 atoms, spin-polarised): from 56 s (9 k-points) to 80 s (12 k-points) on 16 vCPUs (AMD EPYC), summing to 4.4 min.", "r²SCAN single point, 2 runs (26 atoms): 14 s (36 k-points) and 19 s (48 k-points) on 4 vCPUs (AMD EPYC).", "Together these used 2.5 vCPU-hours.", "Its runs, timed or not, include those on the perfect crystal, but not any shared ones behind its element's energy."]}}